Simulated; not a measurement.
{"formula": "V12AuGe3", "space_group": "Pmmm", "property": "electric field gradients and quadrupole couplings", "method": {"name": "r²SCAN", "program": "dft", "known_error": "These runs use the DFT code's usual PAW data, as the ground state did."}, "notes": ["The gradients are for atoms at rest. Vzz is the tensor's principal value of largest size. A coupling is the size of eQVzz/h, for the isotope's tabulated quadrupole moment Q (Stone, IAEA, INDC(NDS)-0833, 2021). A site's number counts its element's sites in the structure's order.", "Spin–orbit coupling is left out, which can move the gradients at and beside Au. In our tests it moved some heavy elements' by next to nothing, and Bi's in Bi₂Se₃ by over half.", "The gradients are those of the magnetic state, whose order, uneven filling of the orbitals or slight distortion can give a site a gradient or an asymmetry that the structure's symmetry forbids. Where it makes a site's atoms differ, the largest is given. An NQR line leaves out the hyperfine field of that order, which would split it.", "The remaining notes are on the crystal's structure and ground state.", "r²SCAN can give a metal moments that are too large, or that the real one lacks, and can choose the wrong order."], "caution": "Some of these results are doubtful; see the notes after them.", "values": {"sites": {"V1": {"Vzz_1e21_V_per_m2": -2.03, "asymmetry": 0.53, "isotope": "51V", "quadrupole_coupling_size_MHz": 2.55, "highest_NQR_line_MHz": 0.53}, "V2": {"Vzz_1e21_V_per_m2": -0.94, "asymmetry": 0.33, "isotope": "51V", "quadrupole_coupling_size_MHz": 1.18, "highest_NQR_line_MHz": 0.251}, "V3": {"Vzz_1e21_V_per_m2": -1.72, "asymmetry": 0.33, "isotope": "51V", "quadrupole_coupling_size_MHz": 2.16, "highest_NQR_line_MHz": 0.459}, "V4": {"Vzz_1e21_V_per_m2": -0.85, "asymmetry": 0.5, "isotope": "51V", "quadrupole_coupling_size_MHz": 1.07, "highest_NQR_line_MHz": 0.224}, "V5": {"Vzz_1e21_V_per_m2": -1.18, "asymmetry": 0.88, "isotope": "51V", "quadrupole_coupling_size_MHz": 1.48, "highest_NQR_line_MHz": 0.292}, "Au": {"Vzz_1e21_V_per_m2": -3.66, "asymmetry": 0.43, "Vzz_axis": "along b", "isotope": "197Au", "quadrupole_coupling_size_MHz": 48.4, "highest_NQR_line_MHz": 24.9}, "Ge1": {"Vzz_1e21_V_per_m2": -1.98, "asymmetry": 0.61, "isotope": "73Ge", "quadrupole_coupling_size_MHz": 9.38, "highest_NQR_line_MHz": 1.52}, "Ge2": {"Vzz_1e21_V_per_m2": 0.55, "asymmetry": 0.36, "isotope": "73Ge", "quadrupole_coupling_size_MHz": 2.62, "highest_NQR_line_MHz": 0.432}}}, "structure": {"cell": {"a": 4.812, "b": 4.772, "c": 9.539}, "sites": [["V", "2m", 0, 0.248, 0], ["V", "2n", 0, 0.2549, 0.5], ["V", "2s", 0.5, 0, 0.1256], ["V", "2s", 0.5, 0, 0.3706], ["V", "4x", 0.2477, 0.5, 0.2558], ["Au", "1f", 0.5, 0.5, 0], ["Ge", "1h", 0.5, 0.5, 0.5], ["Ge", "2q", 0, 0, 0.2524]], "relaxed_in": "r²SCAN", "starting_structure": "a calculated one from the Alexandria database"}, "ground_state": {"method": "r²SCAN", "program": "dft", "energy_above_hull_meV_per_atom": 7, "magnetic_order": "antiferromagnetic", "kind_of_order_is_decided_in_this_method": false}, "notes_on_the_results": {"notes": ["By Löwdin's projections in the DFT code, Au's d orbitals hold 9.39 electrons, and dxy + dx²−y² − (dxz + dyz)/2 − dz² is +0.01, with z along the axis of Vzz. These counts move charge from anions to cations, so they compare only between sites with like neighbours, and to about 0.03 electron. A positive imbalance makes Vzz more positive, but uneven p orbitals, which aren't counted, often outweigh it.", "The gradient at Au is less sure than the known error says. Those of linear gold(I) were 11 to 38% too small, and those of square-planar gold(III) up to 1.9 mm/s off, most of all where the measured one is near zero.", "At V1, V2, V3, V4, V5, Ge1 and Ge2, a coarser mesh of k-points may change the gradient by up to a quarter, or by 0.04 × 10²¹ V/m² where it is small.", "Where the asymmetry is near 1, Vzz's sign and axis say little.", "The remaining notes are on the crystal's structure and ground state.", "In its magnetic order, a distortion shifts atoms by up to 0.01 Å, which is averaged out in the structure that is given."]}, "run_times": {"this_property": ["r²SCAN single point with electric field gradients (32 atoms, 224 k-points, spin-polarised): 4.2 min on 16 vCPUs (Intel Xeon).", "r²SCAN single point with electric field gradients on a coarser k-mesh as a check (32 atoms, 108 k-points, spin-polarised): 3.8 min on 16 vCPUs (Intel Xeon).", "r²SCAN single point (32 atoms, 224 k-points, spin-polarised): 5.0 min on 16 vCPUs (AMD EPYC).", "Together these used 3.5 vCPU-hours."]}}